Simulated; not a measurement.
{"material": "amorphous B₀.₆Lu₀.₄O₁.₀₉N₀.₂₇ on SiGe", "family": "amorphous insulators on silicon, germanium and other cubic channels", "design": {"channel": "SiGe", "host": "B", "guest": "Lu", "share": 0.4, "nitrogen": 0.2}, "what": "one periodic stack of amorphous B₀.₆Lu₀.₄O₁.₀₉N₀.₂₇ and SiGe(001), with two interfaces", "formula": "Lu24B36Ge44N20O76Si44", "method": "A stack is periodic, with two abrupt interfaces on SiGe(001), and has no native oxide, interlayer, hydrogen or fixed charge. The insulator has just enough extra anions to take the electrons of the faces' cut bonds. The channel is an unstrained, ordered cell of eight atoms, and not a random alloy. The insulator was melted and quenched between the faces by the learned potential PET-MAD, with every mass set to 25 u, under restraints that keep the channel whole, its back bonds free of anions, the anions apart and the film unpolarised. Then r²SCAN relaxed it for up to about eight steps at one k-point, with the channel's inner planes held, and lined up the two sides by the potentials at their atoms. The insulator's edges are medians over 6 cells of the glass alone, which PET-MAD quenched and r²SCAN relaxed. They are from PBE0 with 1/ε∞ of exact exchange, in one snapshot of PET-MAD's zero-point and 300 K vibrations. The channel's edges are HSE06's at r²SCAN's lattice, with the valence edge raised as spin–orbit coupling raises r²SCAN's. The code is our DFT code, but for the channel's lattice and spin–orbit shift and the glass's ε∞, which are VASP's.", "check_against_measurements": {"summary": "This method failed its check, against internal photoemission from one group on 12 channels and photoemission from seven groups on silicon. Between channels, a change in the insulator's conduction edge over the channel's valence edge was 0.68 eV off (root mean square), where 0.5 was allowed and predicting no change gives 0.70. A change of insulator was 0.69 eV off for electrons, against 0.64, and 0.87 for holes, against 0.92. Without silica, both were about twice as far off as predicting no change. Against internal photoemission, the conduction edges of insulators other than silica lay 0.5 eV too low on silicon, on average, and 0.5 eV too high on germanium. Barriers for holes were 0.7 eV too high on average, and Al₂O₃'s and HfO₂'s on silicon 0.9 to 2.3 eV too high. Nine of the alloy channels weren't compared, SiGe among them. The channel's gap, which the barrier for electrons subtracts, is unchecked, as are the density, the permittivity and the bonds.", "properties": {}}, "caveats": ["The potential feels no long-range field, and it sets where the ions near the interface end up, and so the interface's dipole. Melting eight pairs again in r²SCAN moved their mean barriers by up to 0.7 eV, and the standard errors leave that out.", "A stack has a gap if r²SCAN gives it over 0.3 eV at its one k-point. The others are averaged in, and the mean is unsound if they are the majority.", "By our own rule, a cell is partly crystallised if its cations' strongest Bragg peak is over half a perfect crystal's. Glassy ones have 0.15 to 0.4 of it, and some lie between.", "The hybrid's gaps of these glasses can miss those of real films by about 2 eV either way. Silica's is 9.9 eV against a measured 8.9 (Afanas'ev and Stesmans, 2000)."], "this_stack": {"electron_barrier_ev": 2.684, "hole_barrier_ev": 2.575, "r2scan_gap_at_one_k_point_ev": 0.988}, "mean_of_all_stacks": {"electron_barrier_ev": null, "hole_barrier_ev": null, "percent_with_a_gap": 40.0}, "partly_crystallised": false, "strongest_bragg_peak_of_the_cations": 0.149, "mean_atom_of_the_channel_faces": {"bonds_to_insulator_anions": 2.0, "bonds_to_insulator_cations": 0.125, "bonds_along_the_face": 0.0, "share_with_under_four_bonds": 0.0}, "largest_force_left_ev_angstrom": 0.054, "quench_ps": 14.1, "structure_from_learned_potential": {"lattice_angstrom": [[11.106, 0.0, 0.0], [0.0, 11.106, 0.0], [0.0, 0.0, 31.246]], "sites_fractional": [["Si", 0.0062, 0.0018, 0.4402], ["Ge", 0.2251, 0.2163, 0.4427], ["Si", 0.0292, 0.5124, 0.4457], ["Ge", 0.2355, 0.7214, 0.447], ["Si", 0.5447, 0.0287, 0.4486], ["Ge", 0.73, 0.2314, 0.4369], ["Si", 0.5213, 0.5056, 0.4525], ["Ge", 0.7275, 0.7311, 0.4445], ["Si", 0.1234, 0.3706, 0.3995], ["Ge", 0.3941, 0.1221, 0.403], ["Si", 0.1279, 0.8707, 0.4012], ["Ge", 0.3888, 0.6171, 0.4042], ["Si", 0.6169, 0.3811, 0.4], ["Ge", 0.8796, 0.1207, 0.3957], ["Si", 0.6191, 0.8759, 0.4006], ["Ge", 0.8813, 0.6185, 0.4029], ["Si", 0.0027, 0.2505, 0.3543], ["Ge", 0.2524, 0.0009, 0.3577], ["Si", 0.0023, 0.7484, 0.357], ["Ge", 0.2509, 0.5003, 0.3573], ["Si", 0.5011, 0.2537, 0.3557], ["Ge", 0.7448, 0.9961, 0.3547], ["Si", 0.5, 0.7494, 0.3568], ["Ge", 0.7489, 0.5011, 0.3564], ["Si", 0.1223, 0.125, 0.311], ["Ge", 0.3778, 0.375, 0.311], ["Si", 0.1223, 0.625, 0.311], ["Ge", 0.3778, 0.875, 0.311], ["Si", 0.6223, 0.125, 0.311], ["Ge", 0.8778, 0.375, 0.311], ["Si", 0.6223, 0.625, 0.311], ["Ge", 0.8778, 0.875, 0.311], ["Si", 0.0027, 0.0, 0.2666], ["Ge", 0.2472, 0.25, 0.2666], ["Si", 0.0027, 0.5, 0.2666], ["Ge", 0.2472, 0.75, 0.2666], ["Si", 0.5027, 0.0, 0.2666], ["Ge", 0.7472, 0.25, 0.2666], ["Si", 0.5027, 0.5, 0.2666], ["Ge", 0.7472, 0.75, 0.2666], ["Si", 0.1223, 0.375, 0.2221], ["Ge", 0.3778, 0.125, 0.2221], ["Si", 0.1223, 0.875, 0.2221], ["Ge", 0.3778, 0.625, 0.2221], ["Si", 0.6223, 0.375, 0.2221], ["Ge", 0.8778, 0.125, 0.2221], ["Si", 0.6223, 0.875, 0.2221], ["Ge", 0.8778, 0.625, 0.2221], ["Si", 0.0027, 0.25, 0.1777], ["Ge", 0.2472, 0.0, 0.1777], ["Si", 0.0027, 0.75, 0.1777], ["Ge", 0.2472, 0.5, 0.1777], ["Si", 0.5027, 0.25, 0.1777], ["Ge", 0.7472, 0.0, 0.1777], ["Si", 0.5027, 0.75, 0.1777], ["Ge", 0.7472, 0.5, 0.1777], ["Si", 0.1223, 0.125, 0.1333], ["Ge", 0.3778, 0.375, 0.1333], ["Si", 0.1223, 0.625, 0.1333], ["Ge", 0.3778, 0.875, 0.1333], ["Si", 0.6223, 0.125, 0.1333], ["Ge", 0.8778, 0.375, 0.1333], ["Si", 0.6223, 0.625, 0.1333], ["Ge", 0.8778, 0.875, 0.1333], ["Si", 0.0015, 0.9993, 0.0903], ["Ge", 0.2539, 0.2496, 0.0869], ["Si", 0.006, 0.4993, 0.089], ["Ge", 0.2486, 0.7536, 0.0909], ["Si", 0.5077, 0.9993, 0.0843], ["Ge", 0.7486, 0.2412, 0.0893], ["Si", 0.5084, 0.497, 0.0885], ["Ge", 0.7506, 0.742, 0.0873], ["Si", 0.128, 0.3798, 0.0441], ["Ge", 0.3882, 0.1357, 0.0371], ["Si", 0.1197, 0.8744, 0.047], ["Ge", 0.3908, 0.6392, 0.049], ["Si", 0.6264, 0.364, 0.0447], ["Ge", 0.8739, 0.1117, 0.0446], ["Si", 0.6381, 0.87, 0.0405], ["Ge", 0.89, 0.6226, 0.0416], ["Si", 0.9995, 0.2438, 0.0065], ["Ge", 0.2105, 0.0341, 0.0038], ["Si", 0.0134, 0.7527, 0.9975], ["Ge", 0.2321, 0.5518, 0.0074], ["Si", 0.5175, 0.2621, 0.9901], ["Ge", 0.799, 0.952, 0.9928], ["Si", 0.5007, 0.7579, 0.9989], ["Ge", 0.7936, 0.4491, 0.0041], ["O", 0.771, 0.1178, 0.5979], ["O", 0.319, 0.2738, 0.5873], ["B", 0.1766, 0.8238, 0.6123], ["O", 0.5482, 0.013, 0.8628], ["O", 0.4366, 0.3675, 0.9642], ["B", 0.8633, 0.1256, 0.8795], ["B", 0.6806, 0.797, 0.7836], ["B", 0.5018, 0.903, 0.7547], ["O", 0.9759, 0.8314, 0.8037], ["O", 0.1667, 0.2719, 0.7452], ["Lu", 0.9144, 0.5999, 0.7633], ["B", 0.2849, 0.6674, 0.8047], ["B", 0.5242, 0.4913, 0.6329], ["B", 0.9184, 0.3313, 0.4957], ["B", 0.8885, 0.6258, 0.583], ["O", 0.7994, 0.3159, 0.4831], ["N", 0.1628, 0.9314, 0.6292], ["Lu", 0.1702, 0.4618, 0.793], ["O", 0.7591, 0.6964, 0.9349], ["O", 0.4544, 0.9648, 0.4826], ["B", 0.5869, 0.9726, 0.8199], ["O", 0.6204, 0.8244, 0.5978], ["Lu", 0.3454, 0.1109, 0.7504], ["O", 0.9586, 0.1567, 0.9085], ["Lu", 0.0887, 0.297, 0.9001], ["O", 0.2956, 0.6069, 0.8429], ["Lu", 0.1356, 0.3094, 0.5711], ["B", 0.5358, 0.3439, 0.757], ["N", 0.6504, 0.1203, 0.4714], ["O", 0.925, 0.3663, 0.8647], ["B", 0.2411, 0.6729, 0.7271], ["O", 0.2758, 0.794, 0.8052], ["O", 0.4784, 0.9469, 0.7949], ["N", 0.2718, 0.6067, 0.7656], ["Lu", 0.8431, 0.1042, 0.6927], ["N", 0.8513, 0.2748, 0.6475], ["Lu", 0.7812, 0.1528, 0.5288], ["Lu", 0.3145, 0.092, 0.6067], ["B", 0.803, 0.2333, 0.6072], ["O", 0.7279, 0.5226, 0.8645], ["O", 0.4682, 0.686, 0.6842], ["Lu", 0.9183, 0.5662, 0.8748], ["N", 0.1011, 0.1068, 0.4625], ["B", 0.7632, 0.3818, 0.7678], ["O", 0.4565, 0.9563, 0.72], ["O", 0.8294, 0.9636, 0.5393], ["Lu", 0.273, 0.9605, 0.8457], ["Lu", 0.0787, 0.5438, 0.6665], ["B", 0.3859, 0.7438, 0.5326], ["O", 0.2419, 0.3041, 0.9404], ["Lu", 0.8717, 0.9933, 0.7962], ["O", 0.4609, 0.4338, 0.4912], ["B", 0.5074, 0.8748, 0.5892], ["N", 0.6922, 0.8928, 0.8141], ["B", 0.5565, 0.1357, 0.851], ["N", 0.1177, 0.6505, 0.9746], ["O", 0.612, 0.1157, 0.8092], ["O", 0.7189, 0.9759, 0.6679], ["O", 0.7643, 0.6104, 0.5753], ["O", 0.7705, 0.4798, 0.7421], ["O", 0.0738, 0.5068, 0.9129], ["O", 0.9527, 0.6864, 0.7018], ["B", 0.4161, 0.9623, 0.5244], ["O", 0.2048, 0.4811, 0.5581], ["O", 0.9595, 0.6855, 0.5562], ["N", 0.7486, 0.7997, 0.4968], ["O", 0.4324, 0.6365, 0.5439], ["O", 0.1832, 0.1224, 0.8744], ["O", 0.9245, 0.5635, 0.6196], ["O", 0.7049, 0.4983, 0.9567], ["Lu", 0.0293, 0.983, 0.9199], ["B", 0.6761, 0.1802, 0.7772], ["O", 0.0558, 0.3654, 0.6324], ["Lu", 0.7543, 0.4584, 0.6195], ["Lu", 0.6112, 0.5937, 0.7249], ["N", 0.1956, 0.7955, 0.7306], ["O", 0.3227, 0.1442, 0.819], ["B", 0.9772, 0.2946, 0.6554], ["O", 0.3428, 0.8388, 0.9016], ["B", 0.2366, 0.1968, 0.8434], ["N", 0.9382, 0.867, 0.9715], ["O", 0.8703, 0.9963, 0.871], ["O", 0.2276, 0.1251, 0.6913], ["O", 0.4578, 0.9433, 0.6204], ["O", 0.9696, 0.0261, 0.642], ["O", 0.9754, 0.4391, 0.4884], ["B", 0.0649, 0.342, 0.7264], ["O", 0.9465, 0.9862, 0.732], ["Lu", 0.8031, 0.9281, 0.6085], ["N", 0.623, 0.2092, 0.9571], ["N", 0.2533, 0.6161, 0.6847], ["O", 0.2148, 0.9749, 0.7777], ["O", 0.6166, 0.6139, 0.47], ["O", 0.5861, 0.8105, 0.7504], ["B", 0.0795, 0.1942, 0.4953], ["O", 0.6091, 0.488, 0.6646], ["N", 0.9725, 0.2297, 0.5182], ["N", 0.2781, 0.5218, 0.9485], ["O", 0.868, 0.3577, 0.7916], ["B", 0.9998, 0.8215, 0.846], ["N", 0.0252, 0.2455, 0.6962], ["O", 0.1198, 0.1237, 0.598], ["O", 0.4609, 0.2523, 0.7463], ["O", 0.3966, 0.8421, 0.9758], ["Lu", 0.6401, 0.3493, 0.9031], ["O", 0.7386, 0.7097, 0.6815], ["Lu", 0.403, 0.6445, 0.8962], ["O", 0.0869, 0.1366, 0.9818], ["O", 0.1843, 0.2654, 0.4998], ["O", 0.0199, 0.562, 0.8178], ["B", 0.6194, 0.5788, 0.8708], ["O", 0.2829, 0.7576, 0.5068], ["O", 0.8767, 0.1786, 0.8342], ["B", 0.0774, 0.0312, 0.6214], ["B", 0.3731, 0.6137, 0.6697], ["B", 0.1476, 0.5611, 0.9409], ["B", 0.8887, 0.3023, 0.8304], ["Lu", 0.3941, 0.4374, 0.5561], ["B", 0.6787, 0.6234, 0.9515], ["B", 0.8572, 0.7285, 0.6748], ["O", 0.9071, 0.8029, 0.6448], ["Lu", 0.0478, 0.8761, 0.6931], ["Lu", 0.7396, 0.8498, 0.89], ["N", 0.1237, 0.6152, 0.466], ["N", 0.6592, 0.3066, 0.7725], ["B", 0.2226, 0.8547, 0.7688], ["Lu", 0.132, 0.6392, 0.5362], ["O", 0.4071, 0.5303, 0.6367], ["N", 0.0481, 0.4633, 0.7313], ["O", 0.2291, 0.9584, 0.9504], ["O", 0.5123, 0.462, 0.7545], ["O", 0.7429, 0.696, 0.7771], ["O", 0.5279, 0.5019, 0.886], ["B", 0.1463, 0.2001, 0.7068], ["O", 0.9231, 0.9228, 0.4729], ["N", 0.726, 0.9963, 0.9435], ["O", 0.7475, 0.1715, 0.8968], ["O", 0.1926, 0.3128, 0.8402], ["O", 0.5887, 0.6988, 0.8702], ["Lu", 0.6285, 0.696, 0.5388], ["O", 0.1907, 0.7192, 0.5983], ["O", 0.3545, 0.0467, 0.5441], ["O", 0.097, 0.8807, 0.8656], ["O", 0.5623, 0.4548, 0.5931], ["Lu", 0.5737, 0.8539, 0.6725], ["B", 0.3245, 0.8793, 0.9418], ["B", 0.3184, 0.3909, 0.9493], ["N", 0.4538, 0.8496, 0.5469], ["B", 0.6959, 0.1201, 0.9354], ["O", 0.5255, 0.2379, 0.8675], ["O", 0.56, 0.6635, 0.9632], ["O", 0.7776, 0.3126, 0.5746], ["B", 0.8341, 0.8926, 0.5029], ["O", 0.9069, 0.3397, 0.9805], ["O", 0.9192, 0.7612, 0.873], ["O", 0.7536, 0.1123, 0.7547]]}, "structure_after_r2scan": {"lattice_angstrom": [[11.106, 0.0, 0.0], [0.0, 11.106, 0.0], [0.0, 0.0, 31.246]], "sites_fractional": [["Si", 0.0038, 0.0019, 0.441], ["Ge", 0.2217, 0.2164, 0.4428], ["Si", 0.0279, 0.5151, 0.4456], ["Ge", 0.2311, 0.7243, 0.4445], ["Si", 0.5363, 0.0329, 0.4487], ["Ge", 0.7273, 0.2319, 0.4357], ["Si", 0.5194, 0.5075, 0.4512], ["Ge", 0.7267, 0.7314, 0.4446], ["Si", 0.122, 0.3708, 0.3999], ["Ge", 0.3915, 0.126, 0.402], ["Si", 0.1251, 0.8723, 0.4007], ["Ge", 0.3856, 0.6193, 0.4038], ["Si", 0.6161, 0.3811, 0.3994], ["Ge", 0.8783, 0.1211, 0.3964], ["Si", 0.6146, 0.8746, 0.4024], ["Ge", 0.88, 0.6197, 0.4032], ["Si", 0.0019, 0.2503, 0.3543], ["Ge", 0.251, 0.0013, 0.3572], ["Si", 0.0009, 0.7485, 0.3565], ["Ge", 0.2502, 0.4991, 0.3569], ["Si", 0.5005, 0.2548, 0.3547], ["Ge", 0.7424, 0.9946, 0.3554], ["Si", 0.4993, 0.7497, 0.3564], ["Ge", 0.749, 0.5012, 0.356], ["Si", 0.1223, 0.125, 0.311], ["Ge", 0.3778, 0.375, 0.311], ["Si", 0.1223, 0.625, 0.311], ["Ge", 0.3778, 0.875, 0.311], ["Si", 0.6223, 0.125, 0.311], ["Ge", 0.8778, 0.375, 0.311], ["Si", 0.6223, 0.625, 0.311], ["Ge", 0.8778, 0.875, 0.311], ["Si", 0.0027, 0.0, 0.2666], ["Ge", 0.2472, 0.25, 0.2666], ["Si", 0.0027, 0.5, 0.2666], ["Ge", 0.2472, 0.75, 0.2666], ["Si", 0.5027, 0.0, 0.2666], ["Ge", 0.7472, 0.25, 0.2666], ["Si", 0.5027, 0.5, 0.2666], ["Ge", 0.7472, 0.75, 0.2666], ["Si", 0.1223, 0.375, 0.2221], ["Ge", 0.3778, 0.125, 0.2221], ["Si", 0.1223, 0.875, 0.2221], ["Ge", 0.3778, 0.625, 0.2221], ["Si", 0.6223, 0.375, 0.2221], ["Ge", 0.8778, 0.125, 0.2221], ["Si", 0.6223, 0.875, 0.2221], ["Ge", 0.8778, 0.625, 0.2221], ["Si", 0.0027, 0.25, 0.1777], ["Ge", 0.2472, 0.0, 0.1777], ["Si", 0.0027, 0.75, 0.1777], ["Ge", 0.2472, 0.5, 0.1777], ["Si", 0.5027, 0.25, 0.1777], ["Ge", 0.7472, 0.0, 0.1777], ["Si", 0.5027, 0.75, 0.1777], ["Ge", 0.7472, 0.5, 0.1777], ["Si", 0.1223, 0.125, 0.1333], ["Ge", 0.3778, 0.375, 0.1333], ["Si", 0.1223, 0.625, 0.1333], ["Ge", 0.3778, 0.875, 0.1333], ["Si", 0.6223, 0.125, 0.1333], ["Ge", 0.8778, 0.375, 0.1333], ["Si", 0.6223, 0.625, 0.1333], ["Ge", 0.8778, 0.875, 0.1333], ["Si", 0.9985, 0.0007, 0.0901], ["Ge", 0.2537, 0.2504, 0.087], ["Si", 0.004, 0.5008, 0.089], ["Ge", 0.2474, 0.7551, 0.0905], ["Si", 0.5059, 0.0005, 0.0845], ["Ge", 0.7457, 0.2425, 0.0888], ["Si", 0.5076, 0.4981, 0.0881], ["Ge", 0.7482, 0.7418, 0.0874], ["Si", 0.1282, 0.3822, 0.0446], ["Ge", 0.386, 0.1347, 0.0365], ["Si", 0.1156, 0.8746, 0.0469], ["Ge", 0.3882, 0.6392, 0.0478], ["Si", 0.6226, 0.3638, 0.0429], ["Ge", 0.8692, 0.1116, 0.0436], ["Si", 0.6363, 0.8724, 0.0407], ["Ge", 0.8864, 0.6229, 0.0408], ["Si", 0.0019, 0.2424, 0.0085], ["Ge", 0.2088, 0.032, 0.0037], ["Si", 0.0057, 0.7589, 0.9971], ["Ge", 0.2276, 0.556, 0.006], ["Si", 0.507, 0.2651, 0.9888], ["Ge", 0.791, 0.9539, 0.9907], ["Si", 0.5033, 0.7557, 0.9992], ["Ge", 0.7956, 0.4439, 0.0031], ["O", 0.7508, 0.1247, 0.5957], ["O", 0.3103, 0.2855, 0.5867], ["B", 0.1863, 0.8482, 0.6083], ["O", 0.5088, 0.0327, 0.8607], ["O", 0.4129, 0.3651, 0.9675], ["B", 0.8456, 0.1202, 0.8799], ["B", 0.6513, 0.8135, 0.7837], ["B", 0.4773, 0.9216, 0.7523], ["O", 0.9512, 0.8224, 0.8007], ["O", 0.1448, 0.2694, 0.746], ["Lu", 0.8932, 0.6259, 0.769], ["B", 0.2635, 0.6673, 0.8018], ["B", 0.5112, 0.5111, 0.6315], ["B", 0.9128, 0.3348, 0.4944], ["B", 0.8856, 0.6325, 0.5859], ["O", 0.7941, 0.3195, 0.4813], ["N", 0.1475, 0.9421, 0.6304], ["Lu", 0.1392, 0.4648, 0.7965], ["O", 0.7566, 0.691, 0.9297], ["O", 0.4348, 0.9949, 0.4834], ["B", 0.5589, 0.9904, 0.8191], ["O", 0.6063, 0.8274, 0.5964], ["Lu", 0.3186, 0.1266, 0.7508], ["O", 0.9342, 0.1505, 0.9115], ["Lu", 0.0544, 0.3002, 0.9053], ["O", 0.2747, 0.605, 0.84], ["Lu", 0.1263, 0.3188, 0.5701], ["B", 0.5183, 0.3532, 0.757], ["N", 0.6477, 0.1207, 0.4697], ["O", 0.8719, 0.365, 0.872], ["B", 0.2184, 0.676, 0.7252], ["O", 0.2661, 0.7945, 0.8021], ["O", 0.4521, 0.9675, 0.7923], ["N", 0.24, 0.6061, 0.7636], ["Lu", 0.8237, 0.1105, 0.6927], ["N", 0.8324, 0.2796, 0.646], ["Lu", 0.774, 0.1575, 0.5271], ["Lu", 0.3017, 0.1048, 0.6096], ["B", 0.7829, 0.2402, 0.6056], ["O", 0.7051, 0.536, 0.86], ["O", 0.4448, 0.6952, 0.6849], ["Lu", 0.8888, 0.5715, 0.8806], ["N", 0.0986, 0.1077, 0.4632], ["B", 0.745, 0.3929, 0.7705], ["O", 0.4337, 0.9727, 0.717], ["O", 0.8212, 0.9683, 0.5387], ["Lu", 0.2636, 0.9625, 0.8435], ["Lu", 0.0526, 0.5439, 0.6715], ["B", 0.3822, 0.7572, 0.5274], ["O", 0.2239, 0.3035, 0.9365], ["Lu", 0.8532, 0.9962, 0.7954], ["O", 0.4589, 0.4366, 0.4903], ["B", 0.4954, 0.8821, 0.5867], ["N", 0.6627, 0.9067, 0.8152], ["B", 0.5307, 0.1534, 0.8494], ["N", 0.1104, 0.6557, 0.9741], ["O", 0.5917, 0.1278, 0.8087], ["O", 0.6995, 0.9851, 0.6667], ["O", 0.7649, 0.618, 0.5736], ["O", 0.7534, 0.4965, 0.748], ["O", 0.0482, 0.5059, 0.9166], ["O", 0.929, 0.6936, 0.7036], ["B", 0.3972, 0.9757, 0.5248], ["O", 0.1966, 0.4923, 0.5571], ["O", 0.9676, 0.6901, 0.5626], ["N", 0.7463, 0.7994, 0.4971], ["O", 0.4248, 0.647, 0.538], ["O", 0.156, 0.1128, 0.8759], ["O", 0.908, 0.5708, 0.6239], ["O", 0.7199, 0.4936, 0.9529], ["Lu", 0.0255, 0.9837, 0.916], ["B", 0.658, 0.1892, 0.7767], ["O", 0.0366, 0.3715, 0.6307], ["Lu", 0.7401, 0.4664, 0.6183], ["Lu", 0.5931, 0.6048, 0.7255], ["N", 0.177, 0.7993, 0.7287], ["O", 0.2883, 0.1553, 0.8197], ["B", 0.9582, 0.3009, 0.6538], ["O", 0.3272, 0.8358, 0.8989], ["B", 0.1982, 0.1952, 0.8454], ["N", 0.93, 0.8704, 0.9693], ["O", 0.859, 0.9925, 0.8697], ["O", 0.2151, 0.1429, 0.6878], ["O", 0.4457, 0.9518, 0.6181], ["O", 0.9523, 0.0341, 0.6405], ["O", 0.9695, 0.4428, 0.4872], ["B", 0.0416, 0.3433, 0.7282], ["O", 0.9288, 0.9913, 0.7312], ["Lu", 0.7868, 0.9364, 0.6081], ["N", 0.608, 0.2131, 0.9539], ["N", 0.2307, 0.6209, 0.6821], ["O", 0.1998, 0.9768, 0.7763], ["O", 0.6164, 0.6135, 0.4688], ["O", 0.5604, 0.8276, 0.7496], ["B", 0.0753, 0.1969, 0.4954], ["O", 0.5939, 0.5006, 0.6637], ["N", 0.9666, 0.2336, 0.5169], ["N", 0.2613, 0.5196, 0.9469], ["O", 0.8441, 0.3597, 0.7959], ["B", 0.9834, 0.8176, 0.8431], ["N", 0.0071, 0.2532, 0.695], ["O", 0.1069, 0.1351, 0.5985], ["O", 0.4418, 0.2616, 0.7471], ["O", 0.402, 0.8288, 0.9702], ["Lu", 0.6459, 0.3543, 0.8987], ["O", 0.7157, 0.7207, 0.6822], ["Lu", 0.3779, 0.641, 0.894], ["O", 0.0871, 0.1369, 0.9824], ["O", 0.1799, 0.2693, 0.4994], ["O", 0.9914, 0.562, 0.8227], ["B", 0.5984, 0.5872, 0.8718], ["O", 0.2817, 0.7727, 0.5003], ["O", 0.8669, 0.1783, 0.8355], ["B", 0.0627, 0.0414, 0.6214], ["B", 0.3523, 0.6232, 0.6683], ["B", 0.1303, 0.5613, 0.9416], ["B", 0.8607, 0.303, 0.8342], ["Lu", 0.3849, 0.4494, 0.5545], ["B", 0.6849, 0.6182, 0.9514], ["B", 0.835, 0.7368, 0.6761], ["O", 0.8852, 0.8091, 0.6455], ["Lu", 0.0293, 0.8797, 0.6914], ["Lu", 0.7249, 0.8519, 0.8885], ["N", 0.1206, 0.6197, 0.4659], ["N", 0.6421, 0.3149, 0.7703], ["B", 0.2085, 0.8571, 0.7667], ["Lu", 0.135, 0.655, 0.5361], ["O", 0.3925, 0.5451, 0.6345], ["N", 0.0232, 0.4633, 0.7357], ["O", 0.2301, 0.9556, 0.9508], ["O", 0.4946, 0.4714, 0.7543], ["O", 0.7151, 0.7132, 0.7772], ["O", 0.5164, 0.507, 0.8907], ["B", 0.1283, 0.2092, 0.705], ["O", 0.9212, 0.9228, 0.4738], ["N", 0.7044, 0.9935, 0.9432], ["O", 0.7255, 0.161, 0.8935], ["O", 0.1433, 0.3072, 0.8431], ["O", 0.5633, 0.7061, 0.8718], ["Lu", 0.6227, 0.6952, 0.5385], ["O", 0.2229, 0.7587, 0.5878], ["O", 0.3276, 0.0497, 0.5467], ["O", 0.0828, 0.8768, 0.8603], ["O", 0.5526, 0.4823, 0.5908], ["Lu", 0.5531, 0.863, 0.6714], ["B", 0.3212, 0.8742, 0.9399], ["B", 0.2998, 0.3879, 0.9484], ["N", 0.4455, 0.8625, 0.5439], ["B", 0.6756, 0.1178, 0.9336], ["O", 0.5127, 0.2596, 0.8649], ["O", 0.5772, 0.6537, 0.9708], ["O", 0.7591, 0.3204, 0.573], ["B", 0.8295, 0.8943, 0.5032], ["O", 0.9125, 0.3368, 0.9798], ["O", 0.9032, 0.7628, 0.8713], ["O", 0.7373, 0.1191, 0.7555]]}, "definitions": "The barrier for holes is the channel's valence edge less the insulator's, and that for electrons is the insulator's conduction edge less the channel's. By our own rule, the glass's valence edge passes over one filled level for every 20 anions, which in oxides usually puts it 0.2 to 0.7 eV under the highest, and with nitrogen can put it further. Its conduction edge passes over up to as many empty levels that are spread over fewer than ten atoms.", "notes_on_the_results": {"why_null": "Most of this design's stacks have no gap, so charge can cross their interfaces and pin the line-up. The mean barriers are left null, as are those of each stack with no gap."}, "run_times": ["r²SCAN and HSE06 on the channel's crystal in our DFT code (8 atoms): 40 s on 16 vCPUs (AMD EPYC).", "melt, quench and vibrations of the glass with PET-MAD, 6 runs (118 atoms): 3,430 to 3,648 s each on 4 vCPUs (AMD EPYC).", "r²SCAN relaxation of the glass in our DFT code, 6 runs (118 atoms): 251 to 971 s each on 16 vCPUs (AMD EPYC, Intel Xeon).", "levels of the glass in our DFT code, once with HSE06 and twice with dielectric-dependent PBE0, 6 runs (118 atoms): 311 to 1,486 s each on 16 vCPUs (AMD EPYC, Intel Xeon).", "melt and quench of the insulator on the channel with PET-MAD, 10 runs (244 atoms): 1,081 to 1,973 s each on 16 vCPUs (AMD EPYC, Intel Xeon).", "r²SCAN relaxation of the stack in our DFT code, 10 runs (244 atoms): 252 to 911 s each on 16 vCPUs (AMD EPYC, Intel Xeon)."]}